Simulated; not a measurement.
{"formula": "BaLaAlTe4", "space_group": "P2_1/m", "property": "surface energy and band edges", "of": {"face": "(0 1 1)", "termination": "Te, with Ba at 0.21 Å, Te at 0.40 Å and Te at 0.58 Å beneath it as cut"}, "method": {"name": "r²SCAN+rVV10 on a slab, with HSE06 for the band edges that are marked so", "program": "dft", "known_error": "In our tests on ten faces, ionisation energies were on average 0.4 eV off in HSE06 and 0.8 in r²SCAN, and up to 1.1 and 1.7 too low (MgO), and seven faces' affinities 0.3 and 0.4 eV off on average, and up to 0.9 and 1.2; the surface energy is untested."}, "notes": ["The cut breaks 7.0 Ba–Te (3.40 to 3.98 Å) and 2.3 La–Te (3.31 Å) bonds per nm², besides 2.3 La–Te (4.02 Å) contacts, for the two new faces together.", "The slab is bare and stoichiometric. A learned potential (PET-OMat) chose its cut and starting positions, from which r²SCAN+rVV10 relaxed it, with its middle held. A reconstruction may have been missed.", "The remaining notes are on the crystal's structure and ground state.", "Without spin–orbit coupling, a narrow gap in r²SCAN+rVV10 of a compound of Sb, Te, Hg or Tl can be too wide as well as too narrow.", "With spin–orbit coupling a gap in r²SCAN+rVV10 is usually too narrow, so it needn't be nearer the real one than the gap without."], "caution": "Some of these results are doubtful; see the notes after them.", "values": {"surface_energy_J_per_m2": null, "ionisation_energy_eV": 4.38, "electron_affinity_eV": 3.4, "ionisation_energy_hse06_eV": 4.53, "electron_affinity_hse06_eV": 3.29, "gap_at_face_eV": 0.98, "tensile_surface_stress_averaged_over_directions_N_per_m": 0.6, "outer_atoms_move_out_from_slab_middle_A": {"Te": -0.24}}, "structure": {"cell": {"a": 7.41, "b": 7.55, "c": 9.307, "beta": 107.71}, "sites": [["Ba", "2e", 0.2405, 0.25, 0.0587], ["La", "2e", 0.2339, 0.25, 0.558], ["Al", "2e", 0.7724, 0.25, 0.684], ["Te", "2e", 0.5703, 0.25, 0.4046], ["Te", "2e", 0.5831, 0.25, 0.8756], ["Te", "4f", 0.0126, 0.5108, 0.7342]], "relaxed_in": "r²SCAN+rVV10", "starting_structure": "a calculated one from the Alexandria database", "slab": {"atoms": 42, "thickness_A": 17.2, "surface_cell": {"a": 7.41, "b": 11.98, "gamma": 76.3}}}, "ground_state": {"method": "r²SCAN+rVV10", "program": "dft", "energy_above_hull_meV_per_atom": 40, "magnetic_order": "none"}, "notes_on_the_results": {"notes": ["Relaxed in a learned potential, the crystal would itself distort in this face's cell. That may have lowered the surface energy by up to 0.04 J/m², so it isn't given as a value. The slab's free planes may have distorted too, so its other values are less sure.", "The values leave out spin–orbit coupling, which takes the crystal's gap from 0.98 to 0.85 eV, and can move both band edges."]}, "run_times": {"this_property": ["The learned potential PET-OMat, first guess at the structure, which DFT may not use (14 atoms): 9 s on 4 vCPUs (AMD EPYC).", "The learned potential PET-OMat, screening and relaxations of candidate slabs, 3 runs (at most 128 atoms): from 50 s (1 face) to 5.0 min (13 faces) on 16 vCPUs (AMD EPYC), summing to 7.0 min.", "r²SCAN+rVV10 relaxation in a fixed cell, 6 runs (cell with vacuum): from 21 s (28 atoms, 6 k-points, 5 steps) to 52 s (42 atoms, 6 k-points, 6 steps) on 16 vCPUs, summing to 3.5 min.", "r²SCAN+rVV10 single point, 8 runs (cell with vacuum): from 9 s (28 atoms, 9 k-points) to 32 s (42 atoms, 6 k-points) on 16 vCPUs, summing to 2.2 min.", "r²SCAN+rVV10 single point, 4 runs: from 15 s (14 atoms, 3×3×3 k-mesh) to 41 s (28 atoms, 4 k-points, cell with vacuum) on 4 vCPUs (Intel Xeon), summing to 1.7 min.", "r²SCAN+rVV10 single point with band energies, 3 runs (42 atoms, cell with vacuum): from 57 s (9 k-points, bands at 17 k-points) to 98 s (6 k-points, bands at 17 k-points) on 16 vCPUs (Intel Xeon), summing to 3.9 min.", "r²SCAN+rVV10 single point with band energies, 2 runs (14 atoms, bands at 1 k-point): 18 s (20 k-points) and 21 s (30 k-points) on 4 vCPUs (Intel Xeon).", "HSE06 single point with band energies (14 atoms, 30 k-points, bands at 2 k-points): 28 s on 32 vCPUs (Intel Xeon).", "HSE06 single point, 3 runs (28 atoms, 4 k-points, cell with vacuum): 38 to 47 s each on 16 vCPUs (AMD EPYC), summing to 2.1 min.", "Together these used 5.4 vCPU-hours.", "These runs were for 3 cuts of its faces together."]}}